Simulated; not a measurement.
{"formula": "RuInSn", "space_group": "P4/nmm", "property": "orbital make-up of the electronic states", "method": {"name": "r²SCAN, with Löwdin's projections of the states", "program": "our DFT code", "known_error": "In our tests on 61 crystals, our DFT code and VASP agreed within 0.05 eV on a centre and 1 point on a share nine times in ten, but another choice of orbitals often changes a share by 10 to 60% of itself, and typically moves a centre by 0.1 eV, or by 0.3 for an early metal's d and 0.7 for a metal's p."}, "notes": ["Our DFT code projects the states on free atoms' orbitals, made orthogonal by Löwdin's method, and our own script averages over energy, so counts and shares are approximate.", "A shell's centre is the mean energy of the middle 80% of its filled states, over all its element's atoms, and its marks are the means around their 10% and 90% points. Its count includes its share of the bonds, so a formally empty shell has one too.", "Energies are from the Fermi level, and states are counted down to −12 eV, or −17 for In 5s, In 5p, Sn 5s and Sn 5p. A shell may have gaps between its marks, so its centre is a mean and needn't be a level. Weight in a distant band can pull a mark far out, and the centre too.", "Densities of states are of both spins, and are converged to about 5%, except beside narrow peaks and in dips. Those at the Fermi level are averaged over about 0.1 eV, so beside a steep edge they take in its tail.", "The rest of the states lies in shells that aren't named, such as most elements' outer s, or in no orbital, as between the atoms. Most metals' empty p shells aren't projected on, so their neighbours' counts and shares take in part of that weight.", "These states are calculated without spin–orbit coupling, which would split In 5p and Sn 5p."], "values": {"filled_shells": {"Ru 4d": {"electrons_per_atom": 7.6, "centre_eV": -2.13, "lower_mark_eV": -4.6, "upper_mark_eV": -0.8}, "In 5s": {"electrons_per_atom": 1.1, "centre_eV": -5.98, "lower_mark_eV": -9.2, "upper_mark_eV": -2.1}, "In 5p": {"electrons_per_atom": 1.9, "centre_eV": -3.76, "lower_mark_eV": -8.7, "upper_mark_eV": -0.9}, "Sn 5s": {"electrons_per_atom": 1.2, "centre_eV": -7.92, "lower_mark_eV": -9.8, "upper_mark_eV": -3.8}, "Sn 5p": {"electrons_per_atom": 2.5, "centre_eV": -3.51, "lower_mark_eV": -6.9, "upper_mark_eV": -1.2}}, "states_at_the_fermi_level_per_eV_per_atom": 0.29, "mean_states_per_eV_per_atom_in_ranges_from_the_fermi_level": {"−1.5 to 0 eV": 0.83, "−0.3 to 0 eV": 0.33, "0 to 0.3 eV": 0.28, "0 to 1.5 eV": 0.47}, "shares_at_the_fermi_level_percent": {"Ru 4d": 48, "In 5p": 22, "Sn 5p": 20, "In 5s": 4, "Sn 5s": 3, "the rest": 4}, "states_at_the_fermi_level_per_eV_per_atom_of_its_element": {"Ru 4d": 0.41, "In 5s": 0.037, "In 5p": 0.19, "Sn 5s": 0.023, "Sn 5p": 0.17}}, "structure": {"origin_choice": 2, "cell": {"a": 4.474, "c": 6.12}, "sites": [["Ru", "2a", 0.75, 0.25, 0], ["In", "2c", 0.25, 0.25, 0.2755], ["Sn", "2c", 0.25, 0.25, 0.7452]], "relaxed_in": "r²SCAN", "starting_structure": "a calculated one from the Alexandria database"}, "ground_state": {"method": "r²SCAN", "program": "our DFT code", "energy_above_hull_meV_per_atom": 36, "magnetic_order": "none"}, "notes_on_the_results": {"notes": ["Within 1.5 eV of the Fermi level the density of states, per eV and atom and averaged over about 0.1 eV, is highest (1.69) at −1.35 eV. It stays above half of that from −1.78 to −0.93 eV, which reaches beyond those 1.5 eV. Within 1.5 eV of the Fermi level it is lowest (0.27) at +0.50 eV."]}, "run_times": {"this_property": ["Our DFT code, r²SCAN single point with density of states (6 atoms, 384 k-points, 2,475-point k-mesh for the density of states): 37 s on 4 vCPUs (AMD EPYC)."]}}